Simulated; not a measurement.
{"formula": "GaV2O5", "space_group": "P-1", "property": "surface energy and band edges", "of": {"face": "(0 1 0)", "termination": "2 O, with 2 O at 0.50 Å and GaVO2 at 0.69 Å beneath it as cut"}, "method": {"name": "r²SCAN on a slab", "program": "dft", "known_error": "Magnets with a gap are untested, and on ten faces of other crystals ionisation energies were on average 0.8 eV too low in r²SCAN and 0.4 eV off in HSE06, and up to 1.7 and 1.1 too low."}, "notes": ["The slab was started in the crystal's magnetic order, and no other was tried at the face.", "The band edges given are the crystal's own.", "The surface stress is rough: in our test on one face of a metal, it went from 0.8 to 1.9 N/m with the mesh and the thickness.", "The moments are sizes, for each element's outermost atoms, however deep those lie. Each is within a sphere whose radius is about 0.4 of its atom's shortest bond, so a change in that bond at the face changes the value by that alone.", "The cut breaks 14.4 V–O (2.08 to 2.17 Å) and 7.2 Ga–O (2.05 Å) bonds per nm², for the two new faces together.", "The slab's atoms weren't shaken in DFT, so any distortion that orders the orbitals at the face may have been missed. In our tests with a U on six faces whose ions have a choice of orbitals, shaking lowered two surface energies, by 12 and 23%.", "The slab is bare and stoichiometric. A learned potential (PET-OMat) chose its cut and starting positions, from which r²SCAN relaxed it, with its middle held. A reconstruction may have been missed.", "The remaining notes are on the crystal's structure and ground state.", "r²SCAN can choose the wrong magnetic order, or give one to a crystal that really has none."], "caution": "Some of these results are doubtful; see the notes after them.", "structure": {"cell": {"a": 5.992, "b": 8.985, "c": 9.774, "alpha": 94.9, "beta": 107.94, "gamma": 99.59}, "sites": [["Ga", "2i", 0.0596, 0.6888, 0.2755], ["Ga", "2i", 0.21, 0.6187, 0.6129], ["Ga", "2i", 0.4395, 0.3114, 0.7236], ["V", "1a", 0, 0, 0], ["V", "1d", 0.5, 0, 0], ["V", "2i", 0.0671, 0.9701, 0.6509], ["V", "2i", 0.1368, 0.646, 0.9484], ["V", "2i", 0.2874, 0.3787, 0.3851], ["V", "2i", 0.3666, 0.3529, 0.0521], ["V", "2i", 0.4327, 0.0303, 0.3498], ["O", "2i", 0.0075, 0.2406, 0.3903], ["O", "2i", 0.0601, 0.3998, 0.9182], ["O", "2i", 0.0833, 0.5438, 0.4001], ["O", "2i", 0.115, 0.0224, 0.2179], ["O", "2i", 0.1465, 0.1981, 0.6934], ["O", "2i", 0.1873, 0.3781, 0.1843], ["O", "2i", 0.2056, 0.8466, 0.9886], ["O", "2i", 0.2496, -0.0002, 0.4992], ["O", "2i", 0.2919, 0.1514, 0.0105], ["O", "2i", 0.3161, 0.6259, 0.8179], ["O", "2i", 0.3539, 0.8013, 0.3069], ["O", "2i", 0.3854, 0.978, 0.7819], ["O", "2i", 0.4117, 0.4585, 0.6003], ["O", "2i", 0.4413, 0.6002, 0.0826], ["O", "2i", 0.4956, 0.7595, 0.6091]], "relaxed_in": "r²SCAN", "starting_structure": "a calculated one from the Materials Project", "slab": {"atoms": 288, "thickness_A": 26.3, "surface_cell": {"a": 5.99, "b": 18.6, "gamma": 89.9}}}, "values": {"surface_energy_J_per_m2": 1.14, "ionisation_energy_eV": 5.02, "electron_affinity_eV": 4.92, "work_function_eV": 5.0, "gap_at_face_eV": 0.0, "tensile_surface_stress_averaged_over_directions_N_per_m": 3.1, "outer_atoms_move_out_from_slab_middle_A": {"O": {"least": -0.14, "greatest": -0.01}}, "moment_within_spheres_of_topmost_atoms_μB": {"V": 0.81}, "their_moment_within_spheres_in_the_crystal_μB": {"V": 1.3}}, "ground_state": {"method": "r²SCAN", "program": "dft", "energy_above_hull_meV_per_atom": 11, "magnetic_order": "antiferromagnetic"}, "notes_on_the_results": {"notes": ["The slab has next to no gap. That may be because its faces have states of their own, but also because its d or f electrons have filled other orbitals than in the crystal, so all its values are doubtful.", "HSE06 wasn't run on this slab, and so gives no band edges, but it gives the crystal a gap of 0.40 eV.", "In r²SCAN+U (U = 1 eV on V) the crystal has a gap of 0.12 eV. Here it's relaxed and cut without the U, which our slabs keep only for closed shells, or for magnets with a clear gap. The slab's d or f electrons may still have settled in other orbitals than the crystal's, which isn't checked directly.", "Another cut of this face gives 1.14 J/m², as the mean of its two sides.", "The remaining notes are on the crystal's structure and ground state.", "Without a U, the gap in r²SCAN of a compound with moments on an open d shell can be several times too narrow."]}, "run_times": {"this_property": ["The learned potential PET-OMat, first guess at the structure, which DFT may not use (96 atoms): 17 s on 4 vCPUs (AMD EPYC).", "The learned potential PET-OMat, screening and relaxations of candidate slabs, 5 runs: from 12 s (at most 96 atoms) to 15 min (at most 200 atoms, 6 faces) on 16 vCPUs (AMD EPYC), summing to 31 min.", "r²SCAN single point, 6 runs (spin-polarised, cell with vacuum): from 11 min (288 atoms, 10 k-points) to 52 min (288 atoms, 30 k-points) on 32 vCPUs, summing to 2.4 h.", "r²SCAN single point, 9 runs (spin-polarised): from 92 s (96 atoms, 40 k-points) to 18 min (288 atoms, 10 k-points, cell with vacuum) on 16 vCPUs (AMD EPYC), summing to 68 min.", "r²SCAN single point, out of memory, 3 runs (288 atoms, spin-polarised, cell with vacuum): from 22 s (40 k-points) to 54 s (30 k-points) on 16 vCPUs (AMD EPYC), summing to 1.8 min.", "r²SCAN relaxation in a fixed cell, 5 runs (spin-polarised, cell with vacuum): from 7.4 min (96 atoms, 8 k-points, 14 steps) to 25 min (192 atoms, 8 k-points, 10 steps) on 16 vCPUs (AMD EPYC), summing to 77 min.", "r²SCAN relaxation in a fixed cell, 6 runs (spin-polarised, cell with vacuum): from 11 min (192 atoms, 21 k-points, 6 steps) to 30 min (288 atoms, 21 k-points, 7 steps) on 32 vCPUs, summing to 2.0 h.", "r²SCAN single point with band energies, 3 runs (spin-polarised): from 19 s (96 atoms, 6 k-points, bands at 1 k-point) to 24 min (288 atoms, 10 k-points, bands at 14 k-points, cell with vacuum) on 16 vCPUs (AMD EPYC), summing to 25 min.", "HSE06 single point with band energies, 2 runs (96 atoms, 6 k-points, bands at 3 k-points, spin-polarised): 2.8 to 4.5 min each on 32 vCPUs.", "PBEsol+U single point, 2 runs (96 atoms, 3 k-points, spin-polarised): 15 to 21 s each on 16 vCPUs (AMD EPYC).", "PBEsol+U search for the lowest filling of the orbitals (96 atoms, 3 k-points, spin-polarised, light settings): 12 min on 16 vCPUs (AMD EPYC).", "HSE06 single point (96 atoms, 8 k-points, spin-polarised, cell with vacuum): 19 min on 32 vCPUs (AMD EPYC).", "Together these used 215 vCPU-hours.", "These runs were for 5 cuts of its faces together."]}}